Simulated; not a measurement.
{"formula": "Ca3ZnON2", "space_group": "P4/mmm", "property": "orbital make-up of the electronic states", "method": {"name": "r²SCAN, with Löwdin's projections of the states", "program": "our DFT code", "known_error": "In our tests on 61 crystals, our DFT code and VASP agreed within 0.05 eV on a centre and 1 point on a share nine times in ten, but another choice of orbitals often changes a share by 10 to 60% of itself, and typically moves a centre by 0.1 eV, or by 0.3 for an early metal's d and 0.7 for a metal's p."}, "notes": ["Our DFT code projects the states on free atoms' orbitals, made orthogonal by Löwdin's method, and our own script averages over energy, so counts and shares are approximate.", "A shell's centre is the mean energy of the middle 80% of its filled states, over all its element's atoms, and its marks are the means around their 10% and 90% points. Its count includes its share of the bonds, so a formally empty shell has one too.", "What a shell has below the lowest energy that is counted, as in the 2s bands of N, O and F, is left out, so its count can be short.", "In our tests against measurement (in arXiv:1505.05245 and arXiv:2007.11150), r²SCAN put the d states of Zn and Cd 1.6 to 3.2 eV too high.", "Energies are from the valence-band top, and states are counted down to −12 eV, or −17 for Zn 3d. A shell may have gaps between its marks, so its centre is a mean and needn't be a level. Weight in a distant band can pull a mark far out, and the centre too.", "The shares of the highest filled and the lowest empty state are means over any states that are degenerate with them. Those within 0.3 eV can differ, since a flatter band nearby can outweigh that state.", "The empty d shell of Ca is projected on for the shares, and not for the counts.", "The d shell of Ca is wide enough to take in part of the neighbours' states, so its weight in the filled states can be too high."], "caution": "Some of these results are doubtful; see the notes after them.", "values": {"filled_shells": {"Zn 3d": {"electrons_per_atom": 9.9, "centre_eV": -7.26, "lower_mark_eV": -7.4, "upper_mark_eV": -7.1}, "O 2p": {"electrons_per_atom": 5.4, "centre_eV": -3.3, "lower_mark_eV": -3.9, "upper_mark_eV": -2.7}, "N 2p": {"electrons_per_atom": 4.8, "centre_eV": -1.89, "lower_mark_eV": -4.0, "upper_mark_eV": -0.8}}, "shares_within_0.3_eV_of_the_valence_band_top_percent": {"N 2p": 89, "Ca 3d": 5, "Zn 3d": 3, "the rest": 3}, "shares_within_0.3_eV_of_the_conduction_band_bottom_percent": {"Ca 3d": 43, "N 2p": 12, "the rest": 44}, "shares_of_the_highest_filled_state_percent": {"N 2p": 94, "Zn 3d": 3, "the rest": 3}, "shares_of_the_lowest_empty_state_percent": {"Ca 3d": 47, "N 2p": 10, "O 2p": 1, "the rest": 43}}, "structure": {"cell": {"a": 3.526, "c": 8.598}, "sites": [["Ca", "1a", 0, 0, 0], ["Ca", "2h", 0.5, 0.5, 0.266], ["Zn", "1b", 0, 0, 0.5], ["O", "1c", 0.5, 0.5, 0], ["N", "2g", 0, 0, 0.2879]], "relaxed_in": "r²SCAN", "starting_structure": "a calculated one from the Alexandria database"}, "ground_state": {"method": "r²SCAN", "program": "our DFT code", "energy_above_hull_meV_per_atom": 11, "magnetic_order": "none"}, "notes_on_the_results": {"notes": ["The rest of the states lies in shells that aren't named, such as most elements' outer s, or in no orbital, as between the atoms. At the conduction-band bottom it is so large that the named shells are a poor description. Most metals' empty p shells aren't projected on, so their neighbours' counts and shares take in part of that weight.", "The remaining notes are on the crystal's structure and ground state.", "At its size, the gap in r²SCAN is typically 20 to 40% too narrow, by our tests, and can be under half the real one."]}, "run_times": {"this_property": ["Our DFT code, r²SCAN single point with density of states, 2 runs (7 atoms, 256 k-points, 1,792-point k-mesh for the density of states): 16 s each on 4 vCPUs (AMD EPYC).", "Of these, the runs added for the analysis of the shells (methods run: r²SCAN) used 64 vCPU-seconds.", "Of these, the runs added for the analysis of the band edges (methods run: r²SCAN) used 64 vCPU-seconds.", "A calculation may also rest on runs that weren't added for it."]}}